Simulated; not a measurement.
{"formula": "Ho3ScO6", "space_group": "R-3", "property": "lattice thermal conductivity", "of": {"temperature_K": 300}, "method": {"name": "the phonons' Boltzmann equation with three-phonon, four-phonon and isotope scattering, and wave-like tunnelling between branches, on forces from r²SCAN", "program": "Our DFT code, phono3py 4.13 and FourPhonon 1.3, with our own scripts for the force constants", "known_error": "In our test of r²SCAN near 300 K on 44 crystals that are bonded in three dimensions, it lay typically 13% above single crystals' measured values and 50% above polycrystals', and one in ten was off by a factor of 2."}, "notes": ["The conductivity is a mean over directions, for the perfect lattice as it is at 0 K, whether or not that survives to this temperature.", "The force constants were fitted to the forces in 70 randomly displaced supercells, with Born charges found by perturbation theory in our DFT code with r²SCAN.", "The strongest bonds set the cubic forces' share, which says little of a loosely held atom.", "The carriers' medians are weighted by the heat that each mode carries, and that of the free path needn't be the product of the other two. These medians follow whichever modes still carry the heat, so more scattering can raise them.", "Branches are counted from the lowest at each wavevector.", "The phonons' mesh has 375 wavevectors, and a listed mode's share of the heat is that of all its equivalent wavevectors together. The modes nearest Γ also stand for the longer waves that the mesh misses, so their shares, and those of the lowest frequencies, depend on the mesh.", "Tunnelling between branches is in the conductivity, and is left out of the shares of the heat and of the medians.", "The crystal is taken as perfectly ordered, and any mixing of its elements on one kind of site, as in a solid solution, would usually lower the conductivity, and greatly if their masses differ widely.", "The 4f levels of Ho, which scatter phonons and hold heat in a real crystal, are left out.", "Wavevectors q are in the reciprocal axes of the conventional cell.", "Our tests of these vibrations against measurement had no crystal with a partly filled 4f shell in the core.", "The remaining notes are on the crystal's structure and ground state.", "Ho is calculated as trivalent, with its 4f electrons held in the core, so their moment and levels are left out. Its PAW file is pslibrary's, regenerated with an added f projector that was set by agreement with VASP.", "The gap in r²SCAN is usually too narrow, but the 4f levels that are left out, above all Pr's and Tb's, can really lie inside a wide gap, and make the real one narrower still."], "values": {"conductivity_W_per_m_K": 12, "conductivity_by_axis_W_per_m_K": {"a": 13, "b": 13, "c": 11}, "isotopically_pure_conductivity_W_per_m_K": 12, "conductivity_in_100_nm_grains_W_per_m_K": 5.6, "conductivity_by_axis_within_one_100_nm_grain_W_per_m_K": {"a": 5.9, "b": 5.9, "c": 5.1}, "frequency_below_which_heat_is_carried_in_100_nm_grains_cm-1": {"50%": 73, "90%": 147}, "percent_of_heat_by_the_lowest_three_branches_in_100_nm_grains": 66, "lattice_thermal_diffusivity_mm2_per_s": 5.2, "isochoric_heat_capacity_MJ_per_m3_K": 2.39, "heat_carriers": {"median_free_path_nm": 140, "median_speed_km_per_s": 2.9, "median_lifetime_ps": 40, "percent_of_heat_capacity_that_carries_half_the_heat": 0.55}, "frequency_below_which_heat_is_carried_cm-1": {"50%": 55, "90%": 105}, "percent_of_heat_by_frequency_cm-1": {"0 to 20": 6, "20 to 40": 22, "40 to 60": 34, "60 to 80": 16, "80 to 100": 11, "100 to 120": 4, "120 to 140": 2, "140 to 160": 2, "over 160": 3}, "percent_of_heat_by_branch": {"1": 26, "2": 31, "3": 25, "4": 4, "5": 3, "6": 1, "7 to 60": 9}, "modes_that_carry_the_most_heat": [{"branch": 3, "at": "q = (1/5, 0, 0)", "equivalent_wavevectors": 6, "frequency_cm-1": 49, "speed_km_per_s": 5.8, "lifetime_ps": 59, "percent_of_heat": 7.7}, {"branch": 2, "at": "q = (1/5, 0, 0)", "equivalent_wavevectors": 6, "frequency_cm-1": 28, "speed_km_per_s": 3.3, "lifetime_ps": 120, "percent_of_heat": 5.4}, {"branch": 3, "at": "q = (0, 1/5, 1/5)", "equivalent_wavevectors": 6, "frequency_cm-1": 60, "speed_km_per_s": 5.6, "lifetime_ps": 48, "percent_of_heat": 4.7}, {"branch": 1, "at": "q = (1/5, 0, 0)", "equivalent_wavevectors": 6, "frequency_cm-1": 24, "speed_km_per_s": 2.9, "lifetime_ps": 130, "percent_of_heat": 4.2}, {"branch": 3, "at": "q = (1/5, 0, 1/5)", "equivalent_wavevectors": 6, "frequency_cm-1": 59, "speed_km_per_s": 5.5, "lifetime_ps": 36, "percent_of_heat": 3.4}, {"branch": 2, "at": "q = (1/5, 0, 1/5)", "equivalent_wavevectors": 6, "frequency_cm-1": 34, "speed_km_per_s": 3.2, "lifetime_ps": 97, "percent_of_heat": 3.1}, {"branch": 1, "at": "q = (0, 0, 1/5)", "equivalent_wavevectors": 2, "frequency_cm-1": 18, "speed_km_per_s": 3.0, "lifetime_ps": 330, "percent_of_heat": 2.8}, {"branch": 2, "at": "q = (0, 0, 1/5)", "equivalent_wavevectors": 2, "frequency_cm-1": 18, "speed_km_per_s": 3.0, "lifetime_ps": 330, "percent_of_heat": 2.8}], "heat_capacity_weighted_anharmonic_linewidth_percent_of_frequency": 1.5, "cubic_forces_at_classical_thermal_displacements_percent_of_harmonic": 14, "four_phonon_percent_of_heat_carrying_phonons_scattering": 2, "tunnelling_percent_of_conductivity": 3}, "structure": {"cell": {"a": 9.386, "c": 10.886}, "sites": [["Ho", "18f", 0.0412, 0.2669, 0.2057], ["Sc", "3a", 0, 0, 0], ["Sc", "3b", 0, 0, 0.5], ["O", "18f", 0.027, 0.2102, 0.4032], ["O", "18f", 0.0279, 0.1859, 0.8788]], "relaxed_in": "r²SCAN", "starting_structure": "a calculated one from the Materials Project"}, "ground_state": {"method": "r²SCAN", "program": "our DFT code", "energy_above_hull_meV_per_atom": 0, "magnetic_order_without_4f_moments": "none"}, "notes_on_the_results": {"notes": ["The conductivity would be 2% higher without four-phonon scattering, and unchanged in the relaxation-time approximation.", "Our own correction for the longest sound waves, which phono3py's mesh samples poorly, gives 17% of the conductivity.", "The grains' walls are taken to scatter every phonon. The conductivity in grains includes 0.36 W/(m K) of tunnelling, which was calculated again with the walls' scattering added to the modes' widths. The values by axis within one grain include tunnelling.", "By the fitted force constants, the lowest optical mode at Γ is 86 cm⁻¹, with 85% of its kinetic energy on Ho and 10% on O; and the lowest mode of the waves that double the cell, at q = (1/2, 0, 1/2), is 64 cm⁻¹, with 84% of its kinetic energy on Ho and 11% on O. A mode can be low because its atoms are heavy, so these shares needn't show which atom is held most loosely.", "A separate calculation of its harmonic spectrum, by frozen waves, found no imaginary mode at its own wavevectors."]}, "run_times": {"this_property": ["Drawing of randomly displaced supercells: 2 s on 4 vCPUs (AMD EPYC).", "Our DFT code, r²SCAN single point, 68 runs: from 10 s (80 atoms, 4 k-points) to 32 s (100 atoms, 2×2×2 k-mesh) on 16 vCPUs, summing to 18 min.", "Our DFT code, r²SCAN single point, 6 runs (60 atoms, 4 k-points): 20 to 27 s each on 4 vCPUs (AMD EPYC), summing to 2.4 min.", "Our DFT code, r²SCAN DFPT permittivity and Born charges with their ground state (20 atoms, 54 k-points): 75 s on 16 vCPUs (AMD EPYC).", "phono3py and FourPhonon, phonon Boltzmann transport with three-phonon scattering and randomly sampled four-phonon processes, after a fit of force constants to given forces (20 atoms, 375 three-phonon q-points): 4.6 min on 16 vCPUs (AMD EPYC).", "Together these used 6.5 vCPU-hours."]}}